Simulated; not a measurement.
{"formula": "Sr2Rh5Cu5", "space_group": "Pmmm", "property": "electric field gradients and quadrupole couplings", "method": {"name": "r²SCAN", "program": "dft", "known_error": "In our tests on 74 crystals, none a known magnet or with a U, 83 quadrupole couplings lay typically 10% from the measured ones, but small ones can be far off, and in four salts with nearly degenerate d orbitals Fe's Mössbauer splittings were mostly 1.6 to 3 times too large."}, "notes": ["The gradients are for atoms at rest. Vzz is the tensor's principal value of largest size. A coupling is the size of eQVzz/h, for the isotope's tabulated quadrupole moment Q (Stone, IAEA, INDC(NDS)-0833, 2021). A site's number counts its element's sites in the structure's order.", "The gradients are those of the magnetic state, whose order, uneven filling of the orbitals or slight distortion can give a site a gradient or an asymmetry that the structure's symmetry forbids. Where it makes a site's atoms differ, the largest is given. An NQR line leaves out the hyperfine field of that order, which would split it."], "caution": "Some of these results are doubtful; see the notes after them.", "structure": {"cell": {"a": 4.087, "b": 5.29, "c": 9.116}, "sites": [["Sr", "1a", 0, 0, 0], ["Sr", "1g", 0, 0.5, 0.5], ["Rh", "1d", 0.5, 0, 0.5], ["Rh", "4v", 0.5, 0.2542, 0.2496], ["Cu", "1f", 0.5, 0.5, 0], ["Cu", "2q", 0, 0, 0.3326], ["Cu", "2r", 0, 0.5, 0.1656]], "relaxed_in": "r²SCAN", "starting_structure": "a calculated one from the Alexandria database"}, "values": {"sites": {"Sr1": {"Vzz_1e21_V_per_m2": -3.15, "asymmetry": 0.44, "isotope": "87Sr", "quadrupole_coupling_size_MHz": 23.2, "highest_NQR_line_MHz": 3.81}, "Sr2": {"Vzz_1e21_V_per_m2": 2.26, "asymmetry": 0.02, "isotope": "87Sr", "quadrupole_coupling_size_MHz": 16.7, "highest_NQR_line_MHz": 2.78}, "Rh1": {"Vzz_1e21_V_per_m2": 1.92, "asymmetry": 0.91}, "Rh2": {"Vzz_1e21_V_per_m2": -2.94, "asymmetry": 0.46}, "Cu1": {"Vzz_1e21_V_per_m2": -4.66, "asymmetry": 0.74, "Vzz_axis": "along c", "isotope": "63Cu", "quadrupole_coupling_size_MHz": 24.8, "highest_NQR_line_MHz": 13.5}, "Cu2": {"Vzz_1e21_V_per_m2": -3.39, "asymmetry": 0.05, "Vzz_axis": "along a", "isotope": "63Cu", "quadrupole_coupling_size_MHz": 18.0, "highest_NQR_line_MHz": 9.02}, "Cu3": {"Vzz_1e21_V_per_m2": -4.21, "asymmetry": 0.15, "Vzz_axis": "along a", "isotope": "63Cu", "quadrupole_coupling_size_MHz": 22.4, "highest_NQR_line_MHz": 11.2}}}, "ground_state": {"method": "r²SCAN", "program": "dft", "energy_above_hull_meV_per_atom": 18, "magnetic_order": "antiferromagnetic"}, "notes_on_the_results": {"notes": ["By Löwdin's projections, Cu1's d orbitals hold 9.74 electrons, and dxy + dx²−y² − (dxz + dyz)/2 − dz² is +0.05, with z along the axis of Vzz; Cu2's d orbitals hold 9.68 electrons, and dxy + dx²−y² − (dxz + dyz)/2 − dz² is +0.08, with z along the axis of Vzz; Cu3's d orbitals hold 9.72 electrons, and dxy + dx²−y² − (dxz + dyz)/2 − dz² is +0.07, with z along the axis of Vzz. These counts move charge from anions to cations, so they compare only between sites with like neighbours, and to about 0.03 electron. A positive imbalance makes Vzz more positive, but uneven p orbitals, which aren't counted, often outweigh it.", "At Sr1, Sr2, Rh1 and Rh2, a coarser mesh of k-points may change the gradient by up to a quarter, or by 0.04 × 10²¹ V/m² where it is small.", "Where the asymmetry is near 1, Vzz's sign and axis say little.", "The remaining notes are on the crystal's structure and ground state.", "DFT often gives a metal weak moments that the real one lacks, so this one's may not be real.", "The ground state leaves out spin–orbit coupling, which is strong on Rh, and can change or remove the moments, and with them the order and any gap."]}, "run_times": {"this_property": ["r²SCAN single point with electric field gradients, 2 runs (24 atoms, spin-polarised): 93 s (224 k-points) and 2.1 min (480 k-points) on 16 vCPUs (AMD EPYC).", "r²SCAN single point (24 atoms, 224 k-points, spin-polarised): 1.8 min on 16 vCPUs (AMD EPYC).", "Together these used 88 vCPU-minutes."]}}